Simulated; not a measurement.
{"film": "amorphous InGaZnO₄ of low density (5.24 g/cm³)", "defect": "an oxygen vacancy", "method": "Plane-wave PAW DFT in VASP 6.6.1, with the potentials In_d, Ga_d_GW, Zn, O and H, at 450 eV, in a periodic amorphous cell of about 72 metal atoms, made self-consistent at the one k-point (¼, ¼, ¼). Each run begins with a rough one in PBEsol, which in a charged cell gives a BRMIX warning, as it starts from neutral atoms. Every run is a single point at a structure that r²SCAN relaxed in our DFT code, in a cell that a learned potential had quenched. A defect's structure is a minimum from a search about one site. It needn't be the lowest there, nor its charge the stable one. The cell has one defect for about 100 O, and a uniform background cancels any charge. Its O are matched to the perfect film's by the least movement, which also names any vacant site, and a distance from the defect is from the nearest of that site and its H. r²SCAN and LAK are meta-GGAs, and HSE06 is a screened hybrid. A shift is a core electron's binding energy, as XPS sees it, less its element's mean in the perfect cell. An initial-state shift has no hole, and is that of the depth of r²SCAN's 1s level, for the metals too. A shift with the hole comes from the cost in total energy of taking an electron from one atom's O 1s, In 3d, Ga 2p or Zn 2p shell and out of the cell, while the valence electrons relax, without spin, and the atoms and the other core electrons are held. That cost less the 1s level's depth is set against its mean over eight O, or two atoms of that metal, drawn at random from the perfect cell, and the difference is added to the initial-state shift. A defect's cell is aligned with the perfect one on the levels of the half of the atoms that lie furthest from the defect. The atoms described are any hydroxyl's O, the nearest metal to any H on metal and, where electrons are trapped, the nearby metal or pair of metals whose spheres gain most s electrons in r²SCAN. Beside an H, those must also match the metals that hold the electrons in our DFT code. If that leaves no O or no metal, the most changed one is added, which is that within 4 Å whose 1s level the defect moves most, up or down. In, Ga and Zn count as bonded to O within 2.65, 2.35 and 2.5 Å, and to H within 2.45, 2.2 and 2.25, and H to O within 1.3.", "film's_making": "The film is modelled by 8 cubic, periodic and stoichiometric cells of 168 atoms, with no surface and no hydrogen of their own. A learned potential cooled each from a melt, at 10 K/ps from 1,900 to 700 K, in a swollen box that it then released, which left it less dense, with wider voids. r²SCAN relaxed the cells to zero pressure, though a cube keeps a shear stress of about 1 GPa, and aged them: it put a vacancy (neutral, and +2) or a proton at each O, or a hydride beside each metal atom, relaxed, undid that and relaxed again, and kept any form that was over 0.04 eV lower with no O–O or metal–metal bond. A wider search can still find lower ones. A sputtered or ALD film isn't made so, and its structure may differ.", "known_errors": "An initial-state shift can have the wrong sign beside a defect: in our first 450 or so defects, r²SCAN's hole added 0.4 to 1.0 eV at a hydroxyl, and took 0.3 to 1.0 eV from a metal with trapped electrons, 0.2 ± 0.1 from a hydride's metal and 0.1 ± 0.2 from an O beside a vacancy. Beside a charged defect that was alone, with no free carriers, the shifts would be roughly 0.2 eV higher for each positive charge and lower for each negative one, which can be 100% of them, and that isn't added. The few drawn atoms leave the zero of the shifts with a hole unsure by about 0.04 eV, or 8% of a shift of 0.5 eV. In five defects' cells, a cutoff of 600 eV or four k-points moved r²SCAN's shifts by at most 0.01 eV, or 2% of their mean size. Between gases, such shifts were within about 5% of those of PySCF with all electrons, though each metal had only two or three gases. No larger cell was tried, and no second code has repeated a film.", "lab_check": "Against hydroxyls' measured O 1s shifts in eight crystalline hydroxides and oxyhydroxides, r²SCAN's were 14% (0.16 eV) off on average, mostly too small, which passes our bar of 25%. LAK's and HSE06's were 12% off. In amorphous InGaZnO₄, ZnGa₂O₄ and ZnAl₂O₄, seven separations of O 1s from a metal's line, less the same in that metal's own oxide, were 92% (0.23 eV) off in r²SCAN, which misses that bar, though the sources themselves scatter by 0.1 to 0.3 eV. The shifts of metal–metal bonds in GaSe and InSe had the right sign and were 33% too small, but are too few for a test. No shift at a vacancy or a hydride was checked.", "series": "XPS shifts: oxygen vacancies in amorphous InGaZnO₄ of low density (5.24 g/cm³)", "cell": {"name": "cell 5, site 98", "atoms_with_no_defect": "In24 Ga24 Zn24 O96", "side_Å": 13.19, "film's_density_g/cm³": 5.24}, "charge": "+2", "metals_about_the_vacant_site_in_the_perfect_film": "InGaZn", "atoms_within_4_Å_of_the_defect_or_described_below,_by_their_numbers_in_this_cell,_xyz_in_Å": "the vacant site: 0.00 0.00 0.00; In 0: 1.08 0.59 -1.88; O 88: 0.44 2.34 -0.88; Zn 48: -0.29 0.29 2.62; O 145: -0.89 -0.32 -2.48; O 121: -1.78 -1.99 -0.59; O 141: 1.04 -2.50 0.39; Ga 32: -2.40 -0.46 -1.36; O 128: -2.53 1.23 -0.62; Zn 57: -1.79 -1.93 1.35; O 134: 1.18 1.43 2.35; O 98: -0.38 -1.62 2.61; Zn 71: 1.05 2.83 1.06; O 154: 1.63 -1.77 -2.19; In 20: -0.31 -2.57 -2.04; O 97: -1.89 1.31 2.40; Ga 30: 1.33 -2.37 2.18; O 158: 3.06 1.00 -1.42; In 21: -1.65 3.08 -0.45; Ga 24: 2.48 -2.47 -0.66; O 164: -3.47 -0.93 1.69", "atoms": [{"line": "O 1s of atom 145", "is": "the most changed O within 4 Å", "neighbours_(and_how_many_O_each_metal_has)": "Ga at 1.89 Å (4 O), In at 2.25 Å (5 O), In at 2.29 Å (5 O), In at 2.36 Å (5 O)", "from_the_defect_Å": 2.66, "in_the_perfect_film": "Ga at 1.86 Å (4 O), In at 2.19 Å (5 O), In at 2.33 Å (5 O), In at 2.36 Å (5 O)", "moved_from_there_Å": 0.17, "initial-state_shift_in_r²SCAN_eV": 0.59, "of_which_the_change_from_the_perfect_film_eV": 0.58, "shift_with_the_hole_eV": {"r²SCAN": 0.38, "LAK": 0.41, "HSE06": 0.47}}, {"line": "Zn 2p of atom 48", "is": "the most changed metal within 4 Å", "neighbours": "O at 1.88, 1.90 and 1.91 Å; nearest metal Zn at 2.79 Å", "from_the_defect_Å": 2.65, "in_the_perfect_film": "O at 1.93, 1.95, 1.95 and 2.01 Å; nearest metal Zn at 2.85 Å", "moved_from_there_Å": 0.71, "initial-state_shift_in_r²SCAN_eV": 0.42, "of_which_the_change_from_the_perfect_film_eV": 0.73, "shift_with_the_hole_eV": {"r²SCAN": 0.24, "LAK": 0.24, "HSE06": 0.24}}], "other_atoms_within_4_Å": {"columns": "the atom (and its neighbours), its distance from the defect in Å, its initial-state shift in r²SCAN, and the change in that from the perfect film, in eV", "rows": ["In 0 (5 O) 2.24 0.56 0.70", "O 88 (In2Zn2) 2.54 0.26 0.46", "O 121 (In2GaZn) 2.74 0.35 0.25", "O 141 (Ga2) 2.74 -0.35 0.37", "Ga 32 (4 O) 2.79 0.78 0.69", "O 128 (InGa2) 2.89 0.52 -0.14", "Zn 57 (4 O) 2.96 0.20 -0.06", "O 134 (Zn3) 2.99 -0.41 0.02", "O 98 (GaZn3) 3.09 0.64 0.24", "Zn 71 (4 O) 3.20 -0.14 0.01", "O 154 (In3Ga, was In2Ga) 3.25 0.94 0.27", "In 20 (5 O) 3.29 0.35 0.16", "O 97 (InGaZn) 3.32 -0.15 0.27", "Ga 30 (4 O) 3.48 -0.11 0.18", "O 158 (InGaZn) 3.52 -0.58 0.12", "In 21 (5 O) 3.52 -0.03 0.01", "Ga 24 (4 O) 3.57 0.05 0.21", "O 164 (InGaZn) 3.97 -0.08 0.03"]}, "initial-state_shifts_in_r²SCAN_of_the_cell's_95_O": {"mean_change_from_the_perfect_film_of_the_11_within_4_Å_eV": 0.22, "greatest_eV": {"here": 1.07, "at_the_same_sites_in_the_perfect_film": 1.01}, "number_over_+0.8_eV": {"here": 3, "at_the_same_sites_in_the_perfect_film": 1}}, "rough_addition_to_the_shifts_beside_the_defect_if_it_were_alone,_with_no_background_or_free_carriers,_as_a_point_charge_in_the_film's_calculated_static_permittivity_eV": 0.51, "mean_seconds_for_one_hole_on_16_vCPUs,_with_the_last_two_starting_from_r²SCAN's_orbitals": {"the start in PBEsol": 212, "r²SCAN": 336, "LAK": 452, "HSE06": 2080}, "run_times": ["r²SCAN ground state, with core levels and field gradients, in VASP, 2 runs (167 to 168 atoms): 570 to 764 s each on 16 vCPUs (Intel Xeon).", "single points with a core hole in r²SCAN, then LAK, then HSE06, in VASP, 2 runs (167 atoms): 2,305 to 3,859 s each on 16 vCPUs (AMD EPYC, Intel Xeon).", "LAK ground state, with core levels and field gradients, in VASP (167 atoms): 835 s on 16 vCPUs (AMD EPYC).", "HSE06 ground state, with core levels and field gradients, in VASP (167 atoms): 3,519 s on 16 vCPUs (Intel Xeon)."]}